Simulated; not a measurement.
{"formula": "C19H12F5NO2S", "space_group": "P-1", "property": "relaxed structure and formation energy", "method": {"name": "r²SCAN+rVV10", "program": "dft", "known_error": "On molecular and organic crystals with hydrogen in our tests, none with a Hubbard U, it put 14 formation energies 0.1 eV per atom below their measured enthalpies, and made volumes 5% too small, on average. Its competing phases and elements may have used any of our builds. Put on one zero, their energies agreed within 0.13 meV per atom in nine of ten, but about one magnetic run in fifty ended in another state."}, "notes": ["The hull is built from a list of measured and predicted phases of these elements, in the same method. Most of those were relaxed by a learned potential and then loosely by DFT, which in a few left the potential's cell as it was.", "The formation energy leaves out zero-point energy, which matters with so much hydrogen, and in our tests those of compounds rich in N–H bonds lay 0.06 to 0.19 eV per atom below their measured enthalpies.", "The cohesive energy is relative to free atoms, and not to free molecules.", "An organic compound can lie far above the hull and still keep, since its bonds change only over high barriers.", "The groups are judged by their atoms' distances, and leave out bonds to metals.", "A label such as C1 counts that element's sites, in the structure's order.", "The formation energy is relative to graphite, H₂ molecules, O₂ molecules, N₂ molecules, orthorhombic S₈ and F₂ molecules.", "Our list of phases has no other structure of this formula, so none was compared.", "In a crystal of molecules, the gap in r²SCAN+rVV10 was typically 35 to 45% narrower than by G₀W₀ in our tests."], "values": {"formation_energy_eV_per_atom": -0.326, "energy_above_hull_meV_per_atom": 338, "cohesive_energy_eV_per_atom": 5.14, "band_gap_eV": 3.5, "gap_is_direct": false, "least_direct_gap_eV": 3.52, "density_g_per_cm3": 1.7, "volume_Å3_per_atom": 10.11, "magnetic_order": "none", "covalent_groups_of_non_metals_per_formula_unit": {"C19H12F5NO2S": 1}, "dimensions_of_bonding": 0, "is_polar": false, "nearest_neighbours_Å": {"H–N": 1.02, "C–H": 1.08, "C–F": 1.33, "C–C": 1.38, "O–S": 1.43}, "neighbours": {"C1, C2, C3, C4 and C6": "1 F at 1.33 to 1.34 Å and 2 C at 1.38 to 1.39 Å", "C5, C7, C9, C10, C15, C17, C18 and C19": "1 H at 1.08 to 1.09 Å and 2 C at 1.38 to 1.40 Å (C–C–C 119 to 121°)", "C8, C12 and C14": "3 C at 1.39 to 1.50 Å", "C11": "2 C at 1.39 Å (121° apart) and 1 S at 1.75 Å", "C13": "3 H (2 at 1.09 and 1 at 1.10 Å) and 1 C at 1.50 Å", "C16": "2 C at 1.40 and 1.41 Å and 1 N at 1.40 Å", "H1, H2, H4, H5, H6, H7, H8, H9, H10, H11 and H12": "1 C at 1.08 to 1.10 Å", "H3": "1 N at 1.02 Å, facing 1 O at 1.89 Å (N–H···O 164°)", "O1 and O2": "1 S at 1.43 to 1.44 Å", "N": "1 H at 1.02 Å, 1 C at 1.40 Å and 1 S at 1.64 Å (C–N–S 126°)", "S": "2 O at 1.43 and 1.44 Å (119° apart), 1 N at 1.64 Å and 1 C at 1.75 Å", "F1, F2, F3, F4 and F5": "1 C at 1.33 to 1.34 Å"}, "lowest_mixture_of_other_formulas": [{"formula": "C", "share_of_atoms": 0.475}, {"formula": "(H3O)F", "space_group": "Pnma", "share_of_atoms": 0.25, "formation_energy_eV_per_atom": -1.363, "structure_is_from": "the Materials Project"}, {"formula": "NH4(HF)3F", "space_group": "R3c", "share_of_atoms": 0.15, "formation_energy_eV_per_atom": -1.365, "structure_is_from": "the Materials Project"}, {"formula": "NH4HF2", "space_group": "Pmna", "share_of_atoms": 0.1, "formation_energy_eV_per_atom": -1.183, "structure_is_from": "the Materials Project"}, {"formula": "S", "share_of_atoms": 0.025}], "energy_above_that_mixture_meV_per_atom": 338}, "structure": {"cell": {"a": 8.896, "b": 10.029, "c": 10.28, "alpha": 97.76, "beta": 112.47, "gamma": 101.2}, "sites": [["C", "2i", 0.0206, 0.3393, 0.3004], ["C", "2i", 0.0356, 0.7269, 0.8435], ["C", "2i", 0.0557, 0.1924, 0.1153], ["C", "2i", 0.1689, 0.3243, 0.4018], ["C", "2i", 0.1889, 0.2505, 0.7972], ["C", "2i", 0.2029, 0.1783, 0.2193], ["C", "2i", 0.223, 0.3669, 0.9038], ["C", "2i", 0.2643, 0.2443, 0.3648], ["C", "2i", 0.2666, 0.7829, 0.3239], ["C", "2i", 0.2684, 0.7007, 0.4227], ["C", "2i", 0.2922, 0.1602, 0.8268], ["C", "2i", 0.3595, 0.395, 0.0392], ["C", "2i", 0.3912, 0.5169, 0.1565], ["C", "2i", 0.4257, 0.2322, 0.4734], ["C", "2i", 0.4311, 0.1875, 0.9589], ["C", "2i", 0.4289, 0.1463, 0.5712], ["C", "2i", 0.416, 0.8593, 0.3268], ["C", "2i", 0.4225, 0.6937, 0.5232], ["C", "2i", 0.4642, 0.3053, 0.0637], ["H", "2i", 0.0829, 0.2286, 0.6925], ["H", "2i", 0.1425, 0.4373, 0.8825], ["H", "2i", 0.1655, 0.069, 0.4816], ["H", "2i", 0.1482, 0.7901, 0.244], ["H", "2i", 0.1519, 0.6439, 0.4235], ["H", "2i", 0.3495, 0.4827, 0.2369], ["H", "2i", 0.3236, 0.5921, 0.1143], ["H", "2i", 0.4127, 0.9263, 0.2524], ["H", "2i", 0.4268, 0.6295, 0.6006], ["H", "2i", 0.4278, 0.674, 0.833], ["H", "2i", 0.5106, 0.1168, 0.9803], ["H", "2i", 0.4745, 0.4295, 0.7862], ["O", "2i", 0.0642, 0.9459, 0.6313], ["O", "2i", 0.356, 0.9269, 0.7544], ["N", "2i", 0.2757, 0.0645, 0.5606], ["S", "2i", 0.2438, 0.0096, 0.6938], ["F", "2i", -0.0013, 0.8698, 0.0234], ["F", "2i", 0.0704, 0.5867, 0.6598], ["F", "2i", 0.1785, 0.7145, 0.9424], ["F", "2i", 0.2176, 0.3871, 0.5402], ["F", "2i", 0.2868, 0.0989, 0.1766]], "relaxed_in": "r²SCAN+rVV10", "before_relaxation": {"source": "a measured one from the Crystallography Open Database", "space_group": "P-1", "cell": {"a": 9.055, "b": 10.293, "c": 10.411, "alpha": 97.12, "beta": 112.78, "gamma": 101.43}, "sites": [["C", "2i", 0.0274, 0.3431, 0.3082], ["C", "2i", 0.0319, 0.7233, 0.8339], ["C", "2i", 0.0543, 0.1943, 0.1258], ["C", "2i", 0.1728, 0.3271, 0.4099], ["C", "2i", 0.1897, 0.2527, 0.7993], ["C", "2i", 0.1998, 0.1783, 0.2275], ["C", "2i", 0.225, 0.3647, 0.9035], ["C", "2i", 0.259, 0.2447, 0.3696], ["C", "2i", 0.2784, 0.7929, 0.3239], ["C", "2i", 0.2798, 0.713, 0.4191], ["C", "2i", 0.2898, 0.1632, 0.8312], ["C", "2i", 0.355, 0.3908, 0.0392], ["C", "2i", 0.3876, 0.5123, 0.1528], ["C", "2i", 0.4207, 0.228, 0.4803], ["C", "2i", 0.4216, 0.1872, 0.9636], ["C", "2i", 0.4239, 0.1444, 0.5773], ["C", "2i", 0.4249, 0.8649, 0.3242], ["C", "2i", 0.4292, 0.7024, 0.516], ["C", "2i", 0.4523, 0.3011, 0.0646], ["H", "2i", 0.0997, 0.2365, 0.708], ["H", "2i", 0.1585, 0.4266, 0.8825], ["H", "2i", 0.1637, 0.0623, 0.4842], ["H", "2i", 0.1751, 0.7992, 0.2561], ["H", "2i", 0.1784, 0.6651, 0.4186], ["H", "2i", 0.3384, 0.4841, 0.2172], ["H", "2i", 0.3378, 0.5806, 0.1078], ["H", "2i", 0.4219, 0.9204, 0.2573], ["H", "2i", 0.4299, 0.6461, 0.5818], ["H", "2i", 0.4561, 0.6814, 0.8449], ["H", "2i", 0.4895, 0.1262, 0.9846], ["H", "2i", 0.4921, 0.4487, 0.7926], ["O", "2i", 0.0635, 0.9544, 0.6391], ["O", "2i", 0.3485, 0.9351, 0.7619], ["N", "2i", 0.2707, 0.0679, 0.5689], ["S", "2i", 0.2395, 0.0157, 0.7001], ["F", "2i", 0.0021, 0.867, 0.0103], ["F", "2i", 0.0587, 0.5804, 0.6554], ["F", "2i", 0.1719, 0.7079, 0.933], ["F", "2i", 0.2234, 0.39, 0.5441], ["F", "2i", 0.2764, 0.0974, 0.1884]]}}, "measured": ["Measured at 153 K: a = 9.055 Å, b = 10.293 Å, c = 10.411 Å, α = 97.12°, β = 112.78° and γ = 101.43° (Chemical Communications, 2006; COD 7100625). The relaxed volume is 5.4% smaller. In the measured cell, the relaxed fractional coordinates put every atom but H within 0.19 Å of its measured place, and every H within 0.32 Å. A measured place of H is often rough, above all where it was found with X-rays, which hardly see H and put it too near the atom that it is bonded to."], "notes_on_the_results": {"notes": ["DFT reaches this structure both by itself and after a learned potential has taken the relaxation's first steps. No distortion of lower symmetry was looked for, except any that an order of spins or orbitals brings, so the crystal may be unstable against one.", "Its volume ends 5% smaller than in the measured structure from which it began. The calculation leaves out thermal and zero-point expansion.", "The strongest bonds, judged by their lengths, form separate C₁₉H₁₂O₂NSF₅ groups, and the shortest contact between those is H–O at 1.89 Å. Between atoms other than H it is F–F at 2.72 Å.", "No moments survive from a start with parallel spins.", "The band gap is indirect, from the zone-boundary point k = (0, 0.5, −0.5) to a point near k = (0.44, 0.3, −0.55). The least direct gap lies at a point near k = (0.26, 0.29, −0.38). Here k is in the reciprocal axes of the conventional cell."]}, "run_times": {"relaxation_and_ground_state": ["The learned potential PET-MAD, first guess at the structure, which DFT may not use (80 atoms): 67 s on 4 vCPUs (AMD EPYC).", "r²SCAN+rVV10 single point, 2 runs (80 atoms, 12 k-points, spin-polarised): 16 to 18 s each on 16 vCPUs.", "r²SCAN+rVV10 relaxation, 3 runs (80 atoms): from 37 s (12 k-points, 12 steps) to 58 s (12 k-points, 17 steps) on 16 vCPUs (Intel Xeon), summing to 2.2 min.", "r²SCAN+rVV10 single point with band energies, 4 runs (80 atoms, 12 k-points): from 28 s (bands at 30 k-points) to 46 s (bands at 67 k-points) on 16 vCPUs (Intel Xeon), summing to 2.7 min.", "Together these used 92 vCPU-minutes."]}}